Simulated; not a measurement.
{"formula": "LaZn2Ge2", "space_group": "I4/mmm", "property": "relaxed structure and formation energy", "method": {"name": "r²SCAN", "program": "dft", "known_error": "On alloys and other crystals with few anions or none in our tests, it missed measured formation enthalpies by 0.05 eV per atom and volumes by 1.5% on average. Its competing phases and elements may have used any of our builds. Put on one zero, their energies agreed within 0.13 meV per atom in nine of ten, but about one magnetic run in fifty ended in another state."}, "notes": ["A learned potential took the relaxation's first steps, and DFT finished it. No distortion of lower symmetry was looked for, except any that an order of spins or orbitals brings, so the crystal may be unstable against one.", "The hull is built from a list of measured and predicted phases of these elements, in the same method. Most of those were relaxed by a learned potential and then loosely by DFT, which in a few left the potential's cell as it was.", "The states at the Fermi level are averaged over about 0.1 eV.", "The formation energy is relative to double hcp La, hcp Zn and diamond Ge."], "values": {"formation_energy_eV_per_atom": -0.481, "energy_above_hull_meV_per_atom": 56, "cohesive_energy_eV_per_atom": 3.41, "band_gap_eV": 0.0, "states_at_fermi_level_per_eV_per_atom": 0.28, "unenhanced_sommerfeld_coefficient_mJ_per_K2_per_mol_of_atoms": 0.66, "density_g_per_cm3": 6.89, "volume_Å3_per_atom": 20.0, "magnetic_order": "none", "dimensions_of_bonding": 3, "is_polar": false, "nearest_neighbours_Å": {"Zn–Zn": 2.42, "Zn–Ge": 2.58, "La–Ge": 3.35}, "neighbours": {"La": "8 Ge at 3.35 Å and 8 Zn at 3.39 Å", "Zn": "1 Zn at 2.42 Å, 4 Ge at 2.58 Å and 4 La at 3.39 Å", "Ge": "4 Zn at 2.58 Å, 4 Ge at 3.17 Å and 4 La at 3.35 Å"}, "lowest_mixture_of_other_formulas": [{"formula": "La2Zn6Ge3", "space_group": "P-62m", "share_of_atoms": 0.4, "formation_energy_eV_per_atom": -0.513, "structure_is_from": "the Materials Project"}, {"formula": "La2Zn3Ge6", "space_group": "Cmcm", "share_of_atoms": 0.4, "formation_energy_eV_per_atom": -0.484, "structure_is_from": "the Materials Project"}, {"formula": "La3Zn4Ge4", "space_group": "Immm", "share_of_atoms": 0.2, "formation_energy_eV_per_atom": -0.694, "structure_is_from": "OQMD"}], "energy_above_that_mixture_meV_per_atom": 56}, "structure": {"cell": {"a": 4.478, "c": 9.974}, "sites": [["La", "2a", 0, 0, 0], ["Zn", "4e", 0, 0, 0.3788], ["Ge", "4d", 0, 0.5, 0.25]], "relaxed_in": "r²SCAN", "before_relaxation": {"source": "a calculated one from the Alexandria database", "space_group": "I4/mmm", "cell": {"a": 4.517, "c": 10.025}, "sites": [["La", "2a", 0, 0, 0], ["Zn", "4e", 0, 0, 0.3788], ["Ge", "4d", 0, 0.5, 0.25]]}}, "notes_on_the_results": {"notes": ["Another structure of this formula, one from Alexandria in space group I4/mmm too but with its atoms arranged differently, lies 34 meV per atom below the crystal. That structure has a formation energy of −0.516 eV per atom and 19.9 Å³ per atom, and is listed with 5 atoms in its primitive cell. On its own mesh of k-points, that structure's gap is zero in r²SCAN.", "No lower state came from starting with parallel spins."]}, "run_times": {"relaxation_and_ground_state": ["The learned potential PET-MAD, first guess at the structure, which DFT may not use (5 atoms): 10 s on 4 vCPUs (AMD EPYC).", "r²SCAN single point, 5 runs (5 atoms): from 5 s (400 k-points, light settings) to 11 s (864 k-points) on 4 vCPUs (Intel Xeon), summing to 41 s.", "r²SCAN relaxation, 2 runs (5 atoms): 15 s (400 k-points, 6 steps) and 32 s (864 k-points, 5 steps) on 4 vCPUs (Intel Xeon).", "r²SCAN single point with band energies (5 atoms, 512 k-points, bands at 199 k-points): 21 s on 4 vCPUs (Intel Xeon).", "Together these used 7.9 vCPU-minutes."]}}